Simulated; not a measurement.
{"formula": "K2Ti4O9", "space_group": "C2/m", "property": "electric field gradients and quadrupole couplings", "method": {"name": "r²SCAN", "program": "dft", "known_error": "In our tests on 74 crystals, 83 quadrupole couplings of various elements lay typically 10% from the measured ones, and within 25% four times in five, though small ones can be far off."}, "notes": ["The gradients are for atoms at rest. Vzz is the tensor's principal value of largest size. A coupling is the size of eQVzz/h, for the isotope's tabulated quadrupole moment Q (Stone, IAEA, INDC(NDS)-0833, 2021). A site's number counts its element's sites in the structure's order.", "The remaining notes are on the crystal's structure and ground state.", "In a wide-gap oxide of Ti, V, Nb, Ta, Mo or W, the gap in r²SCAN is typically 0 to 15% below the measured edge of absorption, by our tests."], "caution": "Some of these results are doubtful; see the notes after them.", "values": {"sites": {"K1": {"Vzz_1e21_V_per_m2": 3.22, "asymmetry": 0.07, "isotope": "39K", "quadrupole_coupling_size_MHz": 4.69, "highest_NQR_line_MHz": 2.35}, "K2": {"Vzz_1e21_V_per_m2": -1.64, "asymmetry": 0.27, "isotope": "39K", "quadrupole_coupling_size_MHz": 2.39, "highest_NQR_line_MHz": 1.21}, "Ti1": {"Vzz_1e21_V_per_m2": 2.94, "asymmetry": 0.62, "Vzz_axis": "at 67° to its shortest bond (to O)", "isotope": "49Ti", "quadrupole_coupling_size_MHz": 17.6, "highest_NQR_line_MHz": 3.61}, "Ti2": {"Vzz_1e21_V_per_m2": -3.67, "asymmetry": 0.64, "Vzz_axis": "at 30° to its shortest bond (to O)", "isotope": "49Ti", "quadrupole_coupling_size_MHz": 21.9, "highest_NQR_line_MHz": 4.49}, "Ti3": {"Vzz_1e21_V_per_m2": -4.35, "asymmetry": 0.66, "Vzz_axis": "at 25° to its shortest bond (to O)", "isotope": "49Ti", "quadrupole_coupling_size_MHz": 26.0, "highest_NQR_line_MHz": 5.32}, "Ti4": {"Vzz_1e21_V_per_m2": 2.69, "asymmetry": 0.54, "Vzz_axis": "at 83° to its shortest bond (to O)", "isotope": "49Ti", "quadrupole_coupling_size_MHz": 16.1, "highest_NQR_line_MHz": 3.34}, "O1": {"Vzz_1e21_V_per_m2": -2.69, "asymmetry": 0.52, "isotope": "17O", "quadrupole_coupling_size_MHz": 1.66, "highest_NQR_line_MHz": 0.477}, "O2": {"Vzz_1e21_V_per_m2": 2.21, "asymmetry": 0.12, "isotope": "17O", "quadrupole_coupling_size_MHz": 1.36, "highest_NQR_line_MHz": 0.408}, "O3": {"Vzz_1e21_V_per_m2": 2.19, "asymmetry": 0.25, "isotope": "17O", "quadrupole_coupling_size_MHz": 1.36, "highest_NQR_line_MHz": 0.402}, "O4": {"Vzz_1e21_V_per_m2": 1.67, "asymmetry": 0.72, "isotope": "17O", "quadrupole_coupling_size_MHz": 1.03, "highest_NQR_line_MHz": 0.286}, "O5": {"Vzz_1e21_V_per_m2": 1.36, "asymmetry": 0.49, "isotope": "17O", "quadrupole_coupling_size_MHz": 0.844, "highest_NQR_line_MHz": 0.243}, "O6": {"Vzz_1e21_V_per_m2": -2.05, "asymmetry": 0.85, "isotope": "17O", "quadrupole_coupling_size_MHz": 1.27, "highest_NQR_line_MHz": 0.343}, "O7": {"Vzz_1e21_V_per_m2": -0.37, "asymmetry": 0.1, "isotope": "17O", "quadrupole_coupling_size_MHz": 0.227, "highest_NQR_line_MHz": 0.068}, "O8": {"Vzz_1e21_V_per_m2": 1.71, "asymmetry": 1.0, "isotope": "17O", "quadrupole_coupling_size_MHz": 1.06, "highest_NQR_line_MHz": 0.28}, "O9": {"Vzz_1e21_V_per_m2": -2.34, "asymmetry": 0.19, "isotope": "17O", "quadrupole_coupling_size_MHz": 1.45, "highest_NQR_line_MHz": 0.432}}}, "structure": {"cell": {"a": 18.35, "b": 3.772, "c": 12.035, "beta": 106.77}, "sites": [["K", "4i", 0.0227, 0, 0.329], ["K", "4i", 0.0834, 0, 0.0826], ["Ti", "4i", 0.2537, 0, 0.834], ["Ti", "4i", 0.2971, 0, 0.6042], ["Ti", "4i", 0.3395, 0, 0.3767], ["Ti", "4i", 0.3788, 0, 0.1389], ["O", "4i", 0.1499, 0, 0.8562], ["O", "4i", 0.1913, 0, 0.6407], ["O", "4i", 0.23, 0, 0.4215], ["O", "4i", 0.2681, 0, 0.2007], ["O", "4i", 0.3175, 0, 0.9734], ["O", "4i", 0.3384, 0, 0.7579], ["O", "4i", 0.3783, 0, 0.5395], ["O", "4i", 0.417, 0, 0.318], ["O", "4i", 0.4678, 0, 0.12]], "relaxed_in": "r²SCAN", "starting_structure": "a calculated one from the Materials Project"}, "ground_state": {"method": "r²SCAN", "program": "dft", "energy_above_hull_meV_per_atom": 0, "magnetic_order": "none"}, "notes_on_the_results": {"notes": ["Where the asymmetry is near 1, Vzz's sign and axis say little."]}, "run_times": {"this_property": ["r²SCAN single point with electric field gradients (30 atoms, 120 k-points): 14 s on 16 vCPUs (AMD EPYC)."]}}